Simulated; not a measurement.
{"formula": "MnCo2", "space_group": "Cmcm", "property": "Bader charges", "method": {"name": "r²SCAN, with Bader's analysis of the density", "program": "our DFT code", "known_error": "In our tests on over 100 crystals, our DFT code's and VASP's mean charges of an element differed by 0.01 e in the median, and by about 0.3 e at most, in perchlorates, where our DFT code's match a calculation with all the electrons."}, "notes": ["Sites are numbered by element in the order of the structure's list, and are given only where an element's atoms differ by 0.05 e or more.", "A Bader charge is not an oxidation state: in a salt it's usually smaller, and in an alloy it also counts how the atoms share the space.", "Our own script averages the atoms' charges, and gives any maximum of the density on a bond between two like atoms of a non-metal or metalloid to those atoms.", "Electrons between the atoms, as in an electride, count as an atom's unless the density has a maximum there.", "The remaining notes are on the crystal's structure and ground state.", "r²SCAN puts the magnetic metals Cr, Fe and Co too low in energy beside many of their compounds, so one that has been made can seem unstable, most of all where that element is among its competing phases.", "r²SCAN can give a metal moments that are too large, or that the real one lacks, and can choose the wrong order.", "r²SCAN's large moments on Mn made several metals' volumes over 5% too large in our tests."], "caution": "The crystal's structure or ground state is in some doubt; see the notes after the results.", "structure": {"cell": {"a": 2.848, "b": 12.211, "c": 4.041}, "sites": [["Mn", "4c", 0, 0.0811, 0.25], ["Co", "4c", 0, 0.4108, 0.25], ["Co", "4c", 0, 0.7544, 0.25]], "relaxed_in": "r²SCAN", "starting_structure": "a calculated one from the Alexandria database"}, "values": {"mean_charges_e": {"Mn": 0.45, "Co": -0.22}, "charges_of_unlike_sites_e": {"Co1": -0.34, "Co2": -0.1}, "mean_basin_volumes_Å3": {"Mn": 10.9, "Co": 12.1}}, "ground_state": {"method": "r²SCAN", "program": "our DFT code", "energy_above_hull_meV_per_atom": 16, "magnetic_order": "ferromagnetic"}, "notes_on_the_results": {"notes": ["The remaining notes are on the crystal's structure and ground state.", "The crystal's relaxation moved far from the starting structure.", "The crystal lies 16 meV per atom above another structure of this formula, one from our own calculations in space group Cmmm."]}, "run_times": {"this_property": ["Our DFT code, r²SCAN single point with Bader charges (6 atoms, 1,296 k-points, spin-polarised): 3.3 min on 4 vCPUs (Intel Xeon)."]}}